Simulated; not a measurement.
{"formula": "SnO2", "space_group": "Pa-3", "property": "point defect", "of": {"defect": "S on O's site"}, "method": {"name": "HSE06 supercell at one k-point, with the atoms held where r²SCAN left them after a search in PBEsol, and corrected for its size", "program": "VASP 6.6.1, with our DFT code for the band gap and the permittivities, and pydefect 0.10.1 for the correction"}, "notes": ["No charge more positive than +4 was calculated, though it may reach one, so a level may be missing. An electron that might trap itself beside it wasn't sought. Only the nearest neighbours are listed, so longer bonds may be left out.", "The remaining notes are on the crystal's structure and ground state.", "The gap of an oxide of Zn, Cd, In or tetravalent Sn in r²SCAN is often half the real one."], "caution": "Some of these results are doubtful; see the notes after them.", "structure": {"cell": {"a": 5.101}, "sites": [["Sn", "4a", 0, 0, 0], ["O", "8c", 0.3397, 0.3397, 0.3397]], "relaxed_in": "r²SCAN", "starting_structure": "a calculated one from the Materials Project"}, "values": {"host_band_gap_eV": 2.57, "stable_charges": [4, 2, 0], "further_charges_may_be_stable": true, "transition_levels": [{"charges": "+4/+2", "above_valence_band_eV": 1.33, "below_conduction_band_eV": 1.24}, {"charges": "+2/0", "above_valence_band_eV": 2.22, "below_conduction_band_eV": 0.34}]}, "ground_state": {"method": "r²SCAN", "program": "our DFT code", "energy_above_hull_meV_per_atom": 99, "magnetic_order": "none"}, "notes_on_the_results": {"notes": ["Charges from +4 to −2 were calculated, in a supercell of 96 atoms whose images lie 10.2 Å apart. There, at one mean-value k-point, away from Γ, VASP relaxed 21 defect structures with PBEsol, and then, with r²SCAN, the best at each charge that the defect held. A relaxation stops, often at its first step in the second functional, once it is predicted to gain under 4 meV more in the first or 8 meV in the second, and that gain is counted. One that runs out of steps may have up to 50 meV left. The size correction (after Kumagai and Oba) uses a static permittivity of 21.", "VASP then ran HSE06 on five of the defect's structures and on the perfect cell, with the atoms held. Those are the states that were stable in r²SCAN or might become so, and the hybrid hasn't tested any other charge. The valence-band top is the perfect cell's highest level, moved by r²SCAN's step from its k-point to the true top, and the gap of 2.6 eV is HSE06's by our DFT code. These values leave out spin–orbit coupling, which hardly changes the ground state's gap.", "As the Fermi level rises through the gap, the defect's charge goes from +4 to +2, then 0. (+4/+2) lies 1.33 eV above the valence-band top and 1.24 eV below the conduction-band bottom. It takes more than one electron at once (negative U), and there the charge +3 lies 0.89 eV higher. (+2/0) lies 2.22 eV above the valence-band top and 0.34 eV below the conduction-band bottom. It takes more than one electron at once (negative U), and there the charge +1 lies 0.32 eV higher by a hydrogen-like estimate. No negative state was found to be stable in the gap.", "Counting from the valence-band top, the study from r²SCAN's energies, in the same gap, has (+4/+2) at 1.27 eV; (+2/0) at 2.20 eV.", "At a charge of 0, it has 3 Sn at 2.34 Å and 4 O at 2.77 Å, where O had 3 Sn at 2.08 Å and 4 O at 2.71 to 2.83 Å. At a charge of +2, it has 1 O at 1.67 Å, where O had 3 Sn at 2.08 Å (of which 3 Sn are now 2.45 Å away), and lies 0.6 Å off the site. At a charge of +4, it has 2 O at 1.58 to 1.61 Å, where O had 3 Sn at 2.08 Å (of which 3 Sn are now 2.47 to 3.19 Å away), and lies 1.1 Å off the site.", "At a charge of +4, HSE06 leaves a force of 0.8 eV/Å, net of any in the perfect cell, on an atom, so that state might gain up to some tenths of an eV by relaxing.", "HSE06 often makes so wide a gap too narrow, by a few tenths of an eV or, in the widest, by over 2 eV, so levels may lie further from one edge or both than is given, and one just inside the true gap may be missed.", "The remaining notes are on the crystal's structure and ground state.", "The crystal lies 99 meV per atom above another structure of this formula, one from the Materials Project in space group P4_2/mnm."], "on_the_method": {"known_error": "This sort of defect wasn't checked systematically, but donors' levels deeper than 0.1 eV were 0.3 eV from measured ones on average, and anion vacancies' 0.5 eV."}}, "run_times": {"this_property": ["Our DFT code, r²SCAN single point (12 atoms, 5×5×5 k-mesh): 7 s on 4 vCPUs (Intel Xeon).", "Our DFT code, HSE06 single point with band energies (12 atoms, 5×5×5 k-mesh, bands at 1 k-point): 22 s on 16 vCPUs (Intel Xeon).", "Our DFT code, r²SCAN single point with band energies (12 atoms, 128 k-points, bands at 4 k-points): 6 s on 4 vCPUs (Intel Xeon).", "Our DFT code, r²SCAN DFPT Γ-point phonons, permittivity and Born charges with their ground state (12 atoms, 108 k-points, further k-points of its own for the field's response): 27 s on 16 vCPUs (AMD EPYC).", "pydefect, finite-size charge corrections, 26 runs: 2 to 3 s each on 4 vCPUs, summing to 64 s.", "Its runs, timed or not, include those on the perfect crystal, and the semilocal search for the defect's structures."]}}